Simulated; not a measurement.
{"formula": "Rh2CuSn", "space_group": "Fm-3m", "property": "surface energy and work function", "of": {"face": "(1 1 1)", "terminations": ["Rh, with Sn at 0.89 Å beneath it as cut", "Cu, with Rh at 0.89 Å beneath it as cut"]}, "method": {"name": "r²SCAN on a slab", "program": "dft", "known_error": "In our r²SCAN tests, work functions were 0.2 eV too low on average and up to 0.7 (37 faces of 16 crystals), and five elements' mean surface energies within 21% of measurement; compounds' are untested."}, "notes": ["The surface stress is rough: in our test on one face of a metal, it went from 0.8 to 1.9 N/m with the mesh and the thickness.", "The cut breaks 24.4 Rh–Cu (2.66 Å), 18.3 Cu–Sn (3.08 Å), 18.3 Rh–Rh (3.08 Å) and 12.2 Rh–Sn (2.66 Å) bonds per nm², for the two new faces together.", "The slab's two sides differ, so its energy and stress are their means, and any pair of numbers is in the order of the terminations.", "The slab is bare and stoichiometric. A learned potential (PET-OMat) chose its cut and starting positions, from which r²SCAN relaxed it, with its middle held. A reconstruction may have been missed, and no other thickness was tried.", "The values leave out spin–orbit coupling."], "structure": {"cell": {"a": 6.154}, "sites": [["Rh", "8c", 0.25, 0.25, 0.25], ["Cu", "4a", 0, 0, 0], ["Sn", "4b", 0.5, 0.5, 0.5]], "relaxed_in": "r²SCAN", "starting_structure": "a measured one from the Crystallography Open Database", "slab": {"atoms": 16, "thickness_A": 14.2, "surface_cell": {"a": 4.35, "b": 4.35, "gamma": 120.0}}}, "values": {"mean_surface_energy_J_per_m2": 2.0, "work_function_eV": [4.46, 4.43], "mean_tensile_surface_stress_averaged_over_directions_N_per_m": 0.9, "outer_atoms_move_out_from_slab_middle_A": [{"Rh": -0.2}, {"Cu": -0.18}]}, "ground_state": {"method": "r²SCAN", "program": "dft", "energy_above_hull_meV_per_atom": 0, "magnetic_order": "none"}, "notes_on_the_results": {"notes": ["Another cut of this face gives 1.97 J/m²."]}, "run_times": {"this_property": ["The learned potential PET-OMat, first guess at the structure, which DFT may not use (4 atoms): 8 s on 4 vCPUs (AMD EPYC).", "The learned potential PET-OMat, screening and relaxations of candidate slabs, 3 runs (at most 112 atoms): from 17 s (1 face) to 59 s (8 faces) on 16 vCPUs (Intel Xeon), summing to 1.9 min.", "r²SCAN relaxation in a fixed cell, 6 runs (cell with vacuum): from 17 s (16 atoms, 81 k-points, 5 steps) to 67 s (40 atoms, 36 k-points, 5 steps) on 16 vCPUs, summing to 3.7 min.", "r²SCAN single point, 6 runs: from 24 s (20 atoms, 169 k-points, cell with vacuum) to 62 s (40 atoms, 81 k-points, cell with vacuum) on 16 vCPUs (AMD EPYC), summing to 4.7 min.", "r²SCAN single point, 5 runs: from 27 s (4 atoms, 3,718 k-points) to 50 s (8 atoms, 1,782 k-points) on 4 vCPUs (AMD EPYC), summing to 3.1 min.", "Together these used 3.0 vCPU-hours.", "These runs were for 6 cuts of its faces together."]}}